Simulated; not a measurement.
{"formula": "ScSbTe3", "space_group": "Pnma", "property": "electronic permittivity and Born charges", "method": {"name": "HSE06 perturbation theory, with the ions held, on the structure from r²SCAN+rVV10", "program": "dft", "known_error": "In our tests of HSE06 on 19 crystals without moments, the electronic permittivity was typically 2% from the measured one, and at worst 35% too low."}, "notes": ["Those differ slightly, which adds to the error of any difference between the runs, and can by itself fail a check.", "The structure's stability wasn't tested in HSE06.", "The values leave out spin–orbit coupling.", "The remaining notes are on the crystal's structure and ground state.", "Without spin–orbit coupling, a narrow gap in r²SCAN+rVV10 of a compound of Sb, Te, Hg or Tl can be too wide as well as too narrow.", "With spin–orbit coupling a gap in r²SCAN+rVV10 is usually too narrow, so it needn't be nearer the real one than the gap without."], "caution": "Some of these results are doubtful; see the notes after them.", "values": {"electronic_permittivity": null, "refractive_index": null, "principal_refractive_indices": null, "birefringence": null, "reflectance_below_the_gap": null, "electronic_polarisability_Å3_per_formula_unit": null, "electronic_permittivity_tensor": null, "born_charges_e": null}, "structure": {"cell": {"a": 10.54, "b": 4.187, "c": 14.708}, "sites": [["Sc", "4c", 0.1518, 0.25, 0.0357], ["Sb", "4c", 0.047, 0.25, 0.6447], ["Te", "4c", 0.1666, 0.25, 0.4688], ["Te", "4c", 0.2885, 0.25, 0.2102], ["Te", "4c", 0.4944, 0.25, 0.6212]], "relaxed_in": "r²SCAN+rVV10", "starting_structure": "a calculated one from the Alexandria database"}, "ground_state": {"method": "r²SCAN+rVV10", "program": "dft", "energy_above_hull_meV_per_atom": 21, "magnetic_order": "none"}, "notes_on_the_results": {"notes": ["The numbers that follow are only as calculated, and are too unsure to count as results. The response to a field didn't converge with the k-points of our usual mesh, and no finer one was run.", "Electronic permittivity ε∞, with the ions held: 9.86 along a, 12.12 along b and 10.49 along c, with a mean of 10.83. Well below the gap and above the vibrations, the mean gives a refractive index of 3.290, and the birefringence is 0.341.", "Born charges in e, as means over directions: Sc +3.41 (principal values +1.44, +4.22 and +4.58), Sb +3.37 (principal values +1.82, +4.09 and +4.21), Te1 −2.44 (principal values −2.99, −2.68 and −1.66), Te2 −1.56 (principal values −2.68, −1.34 and −0.67), Te3 −2.78 (principal values −3.11, −2.64 and −2.59).", "Where the gap without exact exchange is narrow or closed, as it is here, HSE06's electronic permittivity can be far off.", "The remaining notes are on the crystal's structure and ground state.", "The ground state's band edges weren't searched for again with spin–orbit coupling, so its gap with that may be too wide."]}, "run_times": {"this_property": ["HSE06 single point (20 atoms, 12 k-points): 47 s on 16 vCPUs (AMD EPYC).", "HSE06 DFPT permittivity and Born charges with their ground state (20 atoms, 12 k-points): 37 min on 32 vCPUs (AMD EPYC).", "r²SCAN DFPT permittivity and Born charges with their ground state (20 atoms, 12 k-points): 3.8 min on 16 vCPUs (AMD EPYC).", "r²SCAN DFPT permittivity and Born charges with their ground state (20 atoms, 48 k-points, 180-point k-mesh for the density and further k-points of its own for the field's response): 9.1 min on 16 vCPUs (AMD EPYC).", "Together these used 23 vCPU-hours."]}}